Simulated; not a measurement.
{"reaction": "[Ag(C₃H₄N₂)(H₂O)₂]⁺ + C₃H₄N₂ ⇌ [Ag(C₃H₄N₂)₂]⁺ + 2 H₂O", "what": "Binding of C₃H₄N₂, to give Ag(I) with 2 × pyrazole, at a net charge of +1", "ligand": {"name": "pyrazole", "as_a_neutral_molecule": "C₃H₄N₂", "SMILES_without_its_movable_protons,_and_with_its_donors_numbered": "c1cc[n-:1][n:2]1"}, "about": "An equilibrium in water at 25 °C and infinite dilution, of the sort that decides what wet etches, cleans and polishes dissolve and keep in solution. A complex here has one central atom, and is given in its lowest form found, with whatever number of bound waters that has. Ions and ligands are crossed to fill series, so many of these species would really precipitate, polymerise or react further, or form too slowly to be seen, and none of that is considered.", "series": ["Binding of C₃H₄N₂, to give M(I) with 2 × pyrazole, at a net charge of +1", "Binding of L, with a charge of 0, to give Ag(I) with 2 × L, at a net charge of +1", "Binding of C₃H₄N₂, to give Ag(I) with n × pyrazole, at a net charge of +1"], "method": {"solvent": "There are two models of the water, both inside a continuum. The fuller one gives each solute 12 explicit outer waters, beyond any that are bound to its centre. The other has no outer waters. The continuum has no hydrogen bonds, and hydrates small or highly charged ions too weakly, so without outer waters a reaction that neutralises charge is often too favourable by many powers of ten.", "structures": "The learned potential OrbMol-v2, with a cheap continuum and corrections from DFT, searched the number of bound waters, the donors, the protons' places, the shape and the conformation. The lowest forms were then relaxed in B3LYP-D4 by PySCF, in C-PCM water with SMD's radii, with def2-SVP on H to F, def2-TZVP on heavier atoms (less the main groups' f functions), and diffuse functions on N, chalcogens and halogens. They were ranked by their free energy in ωB97M-V, the main method, less 8 kJ/mol for each bound water, which is our estimate of its gain from outer waters. The lowest was given outer waters, as were any close second and any likely form with one or two more bound waters, which may last only among outer ones. The lowest of those was then taken, by that method and the potential's vibrations, or by DFT's own where those were in doubt. It's used in every method. The model with no outer waters uses the form from which that cluster was begun, which needn't be its own lowest. Except under its clusters, a species is described below as it is with no outer waters.", "outer_waters": "The learned potential searched about 250 arrangements of the outer waters on that form, and B3LYP-D4 relaxed the whole of the likeliest cluster in which the solute keeps its protons and ligands. Its vibrations are from one-sided differences of DFT's forces, less the potential's estimate of their anharmonic error. A solute X has the chemical potential of X(H₂O)₁₂, less that of (H₂O)₁₂ at a twelfth of the liquid's concentration. One minimum so stands for the liquid's many arrangements. Bound waters may come off as it relaxes, which leaves more than 12 outer ones, and those further ones are subtracted at water's own chemical potential. The solute's conformation isn't searched again among the waters, so it may keep an inner hydrogen bond that they would really open. A free ligand, or an ion with only water's ligands, usually has the mean of two or three independent searches. Any CCSD(T) value with outer waters is ωB97M-V's, plus what CCSD(T) changes in the reaction without them, in which each proton is for this counted as H₃O⁺ less H₂O. There is none if a species has another form among the waters.", "free_energies": "All methods share the terms for nuclear motion: a rigid rotor with B3LYP-D4's unscaled harmonic vibrations, from differences of its forces, with Grimme's free-rotor entropy for modes under about 100 cm⁻¹. Small imaginary wavenumbers, which waters' nearly free turns often give, count as real. The terms include the spin's multiplicity and the symmetry number, which for a complex and its clusters is that of its donors on the nearest ideal polyhedron, halved if it's chiral and its ligand isn't. A linear complex has the whole molecule's, if that is larger. Other forms, conformers and orbital degeneracy aren't counted. Solutes are at 1 mol/L, and water is the pure liquid.", "energies": "Final energies are single points by PySCF, in the def2-TZVPD basis with density fitting, in SMD's continuum of water at 25 °C, with SMD18's radii for Br and I and at least 2 Å for each metal. Elements past Kr have def2's scalar-relativistic core potentials, and there is no other relativity, no spin–orbit coupling and no counterpoise correction. The second continuum is C-PCM, with 1.2 times the van der Waals radii (1.32 Å for H, and at least 2.4 Å for metals) and no surface tensions. The values in a vacuum are on the same structures. There most ions with two or more negative charges don't bind their last electrons, which only the basis holds in. CCSD(T) is a composite estimate of its basis limit in a vacuum, with ωB97M-V's solvation energy added: Hartree–Fock in quadruple zeta, MP2's correlation extrapolated from triple and quadruple zeta (both by PySCF), and Psi4's DLPNO-CCSD(T) less its local MP2 in triple zeta, with its normal cut-offs, but for a tight one on pairs and looser ones on triples. The bases are jun-cc-pV(n+d)Z for H, B to F and Al to Cl, cc-pwCVnZ for the d block, and aug-cc-pwCVnZ less its highest diffuse shell for the heavier p block, with core potentials from Cu on. The d block's outer cores and the heavier p block's d shells are correlated, and other cores are frozen. On 14 small reactions of ours, the local approximation was 0.014 eV (0.6% of their mean size) from canonical CCSD(T) on average, and at most 0.04 eV (3%), and bound every complex a little too weakly.", "water": "With outer waters, a water molecule's chemical potential is the step from (H₂O)₁₂ to (H₂O)₁₃, by the means of about 16 searches of each. Without them, it's that of one molecule in the continuum, at 55.34 mol/L.", "properties": "Charges, spins and Wiberg's bond orders are of ωB97M-V's orbitals in SMD, in intrinsic atomic orbitals that are built on the free atoms' Hartree–Fock orbitals. The frontier levels are that calculation's too, where the lowest empty one is often a diffuse state, and the dipole is about the centre of mass.", "tests": "Of 464 species that were searched again with twice the starts, 13 came out over 14 kJ/mol lower with outer waters, which is 2.5 powers of ten in a constant, and 13 as much higher. The largest fall was 25 kJ/mol. Of 925 searches of outer waters on ions that had several, 1 ended over 25 kJ/mol above their middle one, or the lower of two. Such a stray is left out, but wouldn't be noticed in a complex with a ligand, which nearly always has only one. In 189 reactions with no outer waters, ωB97M-V/def2-QZVPPD was 2.9 kJ/mol from the main method on average (4.2% of their free energies' mean size). In 189 reactions with no outer waters, ωB97M-V by Psi4 was 0.9 kJ/mol from the main method on average (1.3% of their free energies' mean size).", "runs": "The runs below include those on rival forms, whose warnings needn't apply to the forms that are used."}, "results": [{"model": "with 12 outer waters", "equation": "[Ag(C₃H₄N₂)(H₂O)₂]⁺ + C₃H₄N₂ ⇌ [Ag(C₃H₄N₂)₂]⁺ + 2 H₂O", "known_error": "Against 553 binding constants that were measured, or follow from measured constants, ωB97M-V's values with 12 outer waters were 2.5 powers of ten off on average (50% of their mean size), with a mean error of +1.8. The other methods' average misses were: PBE0-D3(BJ) 3.3, r²SCAN-D4 2.9, CCSD(T) 2.5 (on 131). Between like-charged cases that differ only in the ion or the ligand, the 2741 changes were off by 67% of their measured mean size, and 92% of the 1754 of a power of ten or more had the right sign. Within one oxidation state, the 2708 changes were off by 67% of their measured mean size, and 92% of the 1736 of a power of ten or more had the right sign. The check of ωB97M-V, whose marks were 2 powers of ten, 50% and 85%, was missed. For the 270 with a ligand that we class, like this one, as binding by one donor, the mean error was +0.3, with a standard deviation of 1.9. For the 8 with this case's charges, the mean error was +0.3, with a standard deviation of 1.5. For the 23 with this ion, the mean error was +0.3, with a standard deviation of 2.7. Too few have this ligand to give an error for those.", "scatter": "Independent searches of one solute's outer waters scatter by about 6 kJ/mol, which here is a standard deviation of about 1.5 in the value.", "log₁₀ K of binding": {"ωB97M-V": 2.4, "PBE0-D3(BJ)": 4.1, "r²SCAN-D4": 3.7}, "agreement": "The 3 methods agree in sign, and span 1.7, or 71% of ωB97M-V's value. They share the structures and the model of the water, whose errors aren't in that spread."}, {"model": "with no outer waters", "equation": "[Ag(C₃H₄N₂)(H₂O)₃]⁺ + C₃H₄N₂ ⇌ [Ag(C₃H₄N₂)₂]⁺ + 3 H₂O", "known_error": "Against 553 binding constants that were measured, or follow from measured constants, ωB97M-V's values with no outer waters were 9.3 powers of ten off on average (185% of their mean size), with a mean error of +9.3. The other methods' average misses were: PBE0-D3(BJ) 10.0, r²SCAN-D4 10.1, LC-ωPBE-D3(BJ) 10.4, CCSD(T) 9.1 (on 188). Between like-charged cases that differ only in the ion or the ligand, the 2741 changes were off by 121% of their measured mean size, and 93% of the 1754 of a power of ten or more had the right sign. Within one oxidation state, the 2708 changes were off by 120% of their measured mean size, and 93% of the 1736 of a power of ten or more had the right sign. The check of ωB97M-V, whose marks were 2 powers of ten, 50% and 85%, was missed. For the 270 with a ligand that we class, like this one, as binding by one donor, the mean error was +6.9, with a standard deviation of 5.1. For the 8 with this case's charges, the mean error was +3.2, with a standard deviation of 1.3. For the 23 with this ion, the mean error was +4.9, with a standard deviation of 3.1. Too few have this ligand to give an error for those.", "log₁₀ K of binding": {"ωB97M-V": 5.6, "PBE0-D3(BJ)": 7.8, "r²SCAN-D4": 6.7, "LC-ωPBE-D3(BJ)": 8.2, "CCSD(T)": 8.0}, "agreement": "The 5 methods agree in sign, and span 2.6, or 46% of ωB97M-V's value. They share the structures and the model of the water, whose errors aren't in that spread.", "in_another_continuum": {"ωB97M-V in C-PCM": 4.2}}], "free_energy's_parts_kJ_per_mol": {"ωB97M-V energy in a vacuum": 14.6, "ωB97M-V SMD solvation": -25.4, "B3LYP-D4 nuclear motion, with spin and symmetry": -21.4, "total with no outer waters": -32.2, "ωB97M-V change to the model with outer waters": 18.3, "total with 12 outer waters": -14.0}, "species": [{"species": "[Ag(C₃H₄N₂)(H₂O)₃]⁺", "spin": "singlet", "coordination_number": 4, "shape": "irregular, and nearest to tetrahedral", "bonds_to_the_centre": [{"donor": "ring N of C₃H₄N₂", "B3LYP-D4_lengths_Å": [2.179], "ωB97M-V_bond_orders": [0.25]}, {"donor": "H₂O", "B3LYP-D4_lengths_Å": [2.463, 2.476, 2.488], "ωB97M-V_bond_orders": [0.08, 0.08, 0.08]}], "ωB97M-V_charges_e": {"Ag": 0.73, "C₃H₄N₂": 0.13, "H₂O, on average": 0.05}, "the_ligands'_movable_protons_are_on": {"ring N": 1}, "most_positive_proton": {"on": "O", "ωB97M-V_charge_e": 0.423, "B3LYP-D4_bond_length_Å": 0.97}, "ωB97M-V_levels_eV": {"highest filled": -9.592, "lowest empty": 0.408}, "ωB97M-V_dipole_D": 3.37, "ωB97M-V_SMD_solvation_energy_kJ_per_mol": -248.8, "CCSD_T1_diagnostic": 0.0119, "B3LYP-D4_zero_point_energy_kJ_per_mol": 374.1, "symmetry_number": 3, "searched": {"relaxations by the learned potential": 352, "constitutions ranked by DFT": 17, "forms that DFT began to relax": 10}, "other_forms": [{"form": "[Ag(C₃H₄N₂)(H₂O)₂]⁺", "spin": "singlet", "shape": "T-shaped", "donors": {"ring N of C₃H₄N₂": 1, "H₂O": 2}, "the_ligands'_movable_protons_are_on": {"ring N": 1}, "free_energy_above_it_with_no_outer_waters_kJ_per_mol": {"ωB97M-V": -7.0, "PBE0-D3(BJ)": -10.3, "r²SCAN-D4": -6.9, "LC-ωPBE-D3(BJ)": -11.0}}, {"form": "[Ag(C₃H₄N₂)(H₂O)]⁺", "spin": "singlet", "shape": "linear", "donors": {"ring N of C₃H₄N₂": 1, "H₂O": 1}, "the_ligands'_movable_protons_are_on": {"ring N": 1}, "free_energy_above_it_with_no_outer_waters_kJ_per_mol": {"ωB97M-V": -12.6, "PBE0-D3(BJ)": -18.4, "r²SCAN-D4": -11.5, "LC-ωPBE-D3(BJ)": -19.8}}], "forms_compared_with_outer_waters": {"about": "Each is from its own search, and as DFT left it. Their free energies are by ωB97M-V and the learned potential's vibrations, and are unsure by about 10 kJ/mol. ", "forms": [{"form": "[Ag(C₃H₄N₂)(H₂O)₂]⁺", "spin": "singlet", "shape": "trigonal planar", "donors": {"ring N of C₃H₄N₂": 1, "H₂O": 2}, "the_ligands'_movable_protons_are_on": {"ring N": 1}, "free_energy_kJ_per_mol": 0}, {"form": "[Ag(C₃H₄N₂)(H₂O)₂]⁺", "spin": "singlet", "shape": "T-shaped", "donors": {"ring N of C₃H₄N₂": 1, "H₂O": 2}, "the_ligands'_movable_protons_are_on": {"ring N": 1}, "free_energy_kJ_per_mol": 17}]}, "its_clusters_with_outer_waters": [{"its_form_in_this_cluster": {"form": "[Ag(C₃H₄N₂)(H₂O)₂]⁺", "spin": "singlet", "shape": "trigonal planar", "donors": {"ring N of C₃H₄N₂": 1, "H₂O": 2}, "the_ligands'_movable_protons_are_on": {"ring N": 1}}, "hydrogen_bonds_given_to_the_outer_waters": 5, "hydrogen_bonds_taken_from_them": 2, "ωB97M-V_charge_on_them_e": 0.25, "B3LYP-D4_bonds_to_the_centre_Å": {"ring N of C₃H₄N₂": [2.162], "H₂O": [2.254, 2.506]}, "ωB97M-V_chemical_potential_less_that_with_no_outer_waters_kJ_per_mol": -5.6}]}, {"species": "C₃H₄N₂", "spin": "singlet", "the_ligands'_movable_protons_are_on": {"ring N": 1}, "most_positive_proton": {"on": "N", "ωB97M-V_charge_e": 0.366, "B3LYP-D4_bond_length_Å": 1.018}, "ωB97M-V_most_negative_donor's_charge_e": -0.34, "ωB97M-V_levels_eV": {"highest filled": -9.419, "lowest empty": 1.356}, "ωB97M-V_dipole_D": 3.29, "ωB97M-V_SMD_solvation_energy_kJ_per_mol": -28.4, "CCSD_T1_diagnostic": 0.012, "B3LYP-D4_zero_point_energy_kJ_per_mol": 186.8, "symmetry_number": 1, "searched": {"relaxations by the learned potential": 132, "constitutions ranked by DFT": 1, "forms that DFT began to relax": 1}, "its_clusters_with_outer_waters": [{"hydrogen_bonds_given_to_the_outer_waters": 1, "hydrogen_bonds_taken_from_them": 2, "ωB97M-V_charge_on_them_e": -0.06, "ωB97M-V_chemical_potential_less_that_with_no_outer_waters_kJ_per_mol": 16.0}, {"hydrogen_bonds_given_to_the_outer_waters": 1, "hydrogen_bonds_taken_from_them": 2, "ωB97M-V_charge_on_them_e": -0.07, "ωB97M-V_chemical_potential_less_that_with_no_outer_waters_kJ_per_mol": 16.1}, {"hydrogen_bonds_given_to_the_outer_waters": 1, "hydrogen_bonds_taken_from_them": 2, "ωB97M-V_charge_on_them_e": -0.06, "ωB97M-V_chemical_potential_less_that_with_no_outer_waters_kJ_per_mol": 13.5}]}, {"species": "[Ag(C₃H₄N₂)₂]⁺", "spin": "singlet", "coordination_number": 2, "shape": "linear", "bonds_to_the_centre": [{"donor": "ring N of C₃H₄N₂", "B3LYP-D4_lengths_Å": [2.101, 2.101], "ωB97M-V_bond_orders": [0.29, 0.29]}], "ωB97M-V_charges_e": {"Ag": 0.67, "C₃H₄N₂, on average": 0.16}, "the_ligands'_movable_protons_are_on": {"ring N": 2}, "most_positive_proton": {"on": "N", "ωB97M-V_charge_e": 0.377, "B3LYP-D4_bond_length_Å": 1.018}, "ωB97M-V_levels_eV": {"highest filled": -9.697, "lowest empty": 0.833}, "ωB97M-V_dipole_D": 1.39, "ωB97M-V_SMD_solvation_energy_kJ_per_mol": -210.2, "CCSD_T1_diagnostic": 0.0136, "B3LYP-D4_zero_point_energy_kJ_per_mol": 383.0, "symmetry_number": 2, "searched": {"relaxations by the learned potential": 220, "constitutions ranked by DFT": 8, "forms that DFT began to relax": 9}, "B3LYP-D4_harmonic_wavenumbers_cm⁻¹": "10 31 33 99 132 167 180 199 280 567 574 626 627 674 677 778 780 892 894 920 920 937 938 959 960 1052 1053 1070 1072 1141 1142 1200 1201 1292 1293 1393 1395 1442 1442 1516 1517 1566 1566 3260 3260 3269 3270 3282 3282 3601 3601", "B3LYP-D4_atoms_Å": "Ag 0.000 0.000 0.000; C 2.114 -2.849 2.349; C 3.101 -2.667 1.387; C 2.564 -1.727 0.491; N 1.334 -1.363 0.881; N 1.080 -2.054 2.009; H 2.070 -3.476 3.237; H 4.074 -3.148 1.342; H 3.001 -1.298 -0.409; C -2.405 2.473 -2.489; C -2.838 2.996 -1.276; C -2.130 2.276 -0.298; N -1.322 1.376 -0.878; N -1.504 1.511 -2.206; H -2.667 2.709 -3.519; H -3.565 3.789 -1.121; H -2.162 2.362 0.786; H -0.989 0.925 -2.860; H 0.191 -1.942 2.494", "its_clusters_with_outer_waters": [{"hydrogen_bonds_given_to_the_outer_waters": 2, "hydrogen_bonds_taken_from_them": 0, "ωB97M-V_charge_on_them_e": 0.15, "B3LYP-D4_bonds_to_the_centre_Å": {"ring N of C₃H₄N₂": [2.104, 2.108]}, "ωB97M-V_chemical_potential_less_that_with_no_outer_waters_kJ_per_mol": 0.7}], "the_first_cluster's_B3LYP-D4_atoms_Å": "Ag 0.000 0.000 0.000; C 2.850 -2.022 2.423; C 3.758 -1.546 1.482; C 2.974 -0.836 0.556; N 1.682 -0.884 0.914; N 1.627 -1.603 2.050; H 2.985 -2.623 3.321; H 4.835 -1.691 1.469; H 3.274 -0.299 -0.341; C -3.255 1.271 -2.414; C -3.258 2.369 -1.558; C -2.205 2.125 -0.659; N -1.612 0.959 -0.953; N -2.257 0.459 -2.022; H -3.885 1.014 -3.264; H -3.926 3.227 -1.583; H -1.852 2.724 0.178; H -1.982 -0.471 -2.391; H 0.708 -1.796 2.494; O -2.384 0.182 2.599; H -1.909 -0.676 2.749; H -2.870 0.348 3.422; O -1.642 -6.437 0.863; H -1.121 -6.755 1.616; H -1.552 -5.449 0.884; O -0.209 1.947 2.508; H 0.553 1.384 2.707; H -0.981 1.337 2.545; O -0.981 -2.119 2.908; H -1.190 -2.760 2.170; H -1.137 -2.601 3.735; O -4.280 -0.432 0.675; H -4.427 0.361 0.138; H -3.599 -0.168 1.340; O -3.425 -2.689 -0.675; H -3.705 -1.839 -0.259; H -2.821 -2.447 -1.413; O 0.619 -5.361 -2.762; H 1.451 -5.713 -3.113; H 0.161 -6.129 -2.322; O -1.447 -2.121 -2.571; H -1.410 -2.742 -3.338; H -0.685 -2.387 -2.008; O -1.150 -4.090 -4.473; H -0.478 -4.591 -3.950; H -0.699 -3.840 -5.293; O -1.406 -3.720 0.813; H -2.191 -3.363 0.317; H -0.643 -3.552 0.210; O 0.570 -3.255 -1.041; H 0.736 -4.030 -1.635; H 1.429 -2.851 -0.850; O -0.751 -7.344 -1.554; H -1.046 -7.046 -0.654; H -0.242 -8.154 -1.399"}], "run_times": ["a search by a learned potential (OrbMol-v2, with a cheap continuum), with single points and forces by B3LYP-D4 in C-PCM water in PySCF, 2 runs (19 to 22 atoms): 404 to 426 s each on 8 vCPUs (AMD EPYC).", "relaxation of the likeliest forms by B3LYP-D4 in C-PCM water, in PySCF, 4 runs (16 to 25 atoms): 102 to 742 s each on 8 vCPUs (AMD EPYC, Intel Xeon).", "a search by a learned potential (OrbMol-v2, with a cheap continuum), with single points by B3LYP-D4 in C-PCM water in PySCF, 2 runs (3 to 9 atoms): 18 to 88 s each on 8 vCPUs (AMD EPYC).", "relaxation of the likeliest forms by B3LYP-D4 in C-PCM water, in PySCF, 2 runs (3 to 9 atoms): 17 to 26 s each on 4 vCPUs (AMD EPYC).", "vibrations by B3LYP-D4 in C-PCM water, in PySCF, 3 runs (3 to 13 atoms): 5 to 316 s each on 4 vCPUs (AMD EPYC, Intel Xeon).", "def2-TZVPD single points in PySCF, in four functionals in SMD water, and in ωB97M-V also in C-PCM and a vacuum, 8 runs (3 to 19 atoms): 11 to 636 s each on 4 vCPUs (AMD EPYC, Intel Xeon).", "vibrations by B3LYP-D4 in C-PCM water, in PySCF, 3 runs (16 to 19 atoms): 147 to 413 s each on 16 vCPUs (AMD EPYC, Intel Xeon).", "a search of outer waters by a learned potential (OrbMol-v2, with a cheap continuum), 7 runs (45 to 61 atoms): 779 to 1,953 s each on 32 vCPUs (AMD EPYC).", "relaxation with outer waters by B3LYP-D4 in C-PCM water, in PySCF, 7 runs (45 to 61 atoms): 387 to 1,086 s each on 16 vCPUs (AMD EPYC).", "def2-TZVPD single points in PySCF, in three functionals in SMD water, 5 runs (45 to 55 atoms): 629 to 1,142 s each on 16 vCPUs (AMD EPYC).", "vibrations with outer waters by B3LYP-D4 in C-PCM water, in PySCF, 7 runs (45 to 55 atoms): 1,292 to 2,680 s each on 32 vCPUs (AMD EPYC, Intel Xeon).", "a search by a learned potential (OrbMol-v2, with a cheap continuum), with single points and forces by B3LYP-D4 in C-PCM water in PySCF (25 atoms): 381 s on 16 vCPUs (AMD EPYC).", "a search for forms with more bound waters by a learned potential (OrbMol-v2, with a cheap continuum), with single points by B3LYP-D4 in C-PCM water in PySCF (25 atoms): 147 s on 8 vCPUs (AMD EPYC).", "def2-TZVPD single points in PySCF, in three functionals in SMD water, 2 runs (55 to 61 atoms): 857 to 2,155 s each on 32 vCPUs (AMD EPYC)."]}